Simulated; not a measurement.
{"material": "A free film of polar orthorhombic (Pca2₁) ZrO2 with (101) faces, 8 layers of cations thick, at its crystal's own lattice, with 1 × (3 O replaced by 2 N) on each face of the cell", "series": ["A free film of polar orthorhombic (Pca2₁) ZrO2 with (101) faces, 8 layers of cations thick, at its crystal's own lattice, with both faces ended alike. What changes is the ending.", "A free film of a compound in the phase polar orthorhombic (Pca2₁) with (101) faces, 8 layers of cations thick, at its crystal's own lattice, with 1 × (3 O replaced by 2 N) on each face of the cell. What changes is the compound.", "A free film of ZrO2 with faces that come from the fluorite cube's {110}, 8 layers of cations thick, at its crystal's own lattice, with 1 × (3 O replaced by 2 N) on each face of the cell. What changes is the phase and its face."], "method": "Plane-wave PAW DFT in VASP 6.6.1, with static nuclei and a 600 eV cutoff, on a neutral periodic film of Zr16O26N4 with 14 Å of vacuum and a dipole correction. It was cut from the crystal's r²SCAN+rVV10 structure (indexed on a cell of 5.273, 5.062 and 5.085 Å at 90.0°, 90.0° and 90.0°), with a face of 5.062 × 7.325 Å at 90.0°. Energies are on a 2×1 k-mesh that is shifted off Γ. Levels are on a 2×2 one with Γ, which can miss a band's edge, and so are HSE06's energies, as differences from r²SCAN+rVV10's. One-shot HSE06 is HSE06's energy and levels on r²SCAN+rVV10's orbitals, without self-consistency. There is no vibrational energy, substrate or electrode. The learned potential PET-MAD, with an electrostatic term of ours, relaxed 1062 arrangements of a face on 1 cut of the crystal, with the inside held, and then 57 whole films. It also relaxed 1 start made from the forms that like films take at another thickness or strain, in a smaller cell or in a like compound. This film comes from such a start. With steps from PET-MAD, r²SCAN+rVV10 relaxed 6 structures, and this is the lowest. The others ended +0.08, +0.31, +0.38, +0.48 and +0.53 eV from it. One that only DFT keeps may have little or no barrier against leaving its phase. No larger cell was searched, and no other phase unless this film or a like one fell into it. Every atom was free, with no symmetry. The other functionals' values are single points on that structure and on its crystal's. By our own marks, a film keeps its phase if at most a twentieth of its middle layers' bonds break, as few are new, and as vectors they lie within 0.35 Å of the crystal's on average. A bond that moves by over 1.2 Å counts as broken.", "known_errors": ["We have no measured energy for this sort of ending.", "The crystals' ionisation energies in HSE06, one-shot or self-consistent, against 9 from photoemission on oxides and GaN: 7% off on average (our mark is 10%), and 3 are too large in size; the changes between them are 71% off (mark 50%), and 24 of 27 go the right way. This missed our marks.", "A search with twice the effort, from another seed, found a lower form, by over 0.02 J/m², in 3 of 34 films with an ending or moved ions that keep their phase. The largest gain was 0.09 J/m², or 8% of their mean surface energy.", "The records give the forms so found, but a film with no such start may have missed as much.", "In PBEsol, Quantum ESPRESSO's energies for each area differ from VASP's by 1.1% on average, in 82 of our bare films.", "On average over the 319 of our bare ZrO2 films that had both, one-shot HSE06 differs from self-consistent HSE06 by 0.2% in the energy for each area, +0.05 eV (+0.6%) in the ionisation energy and +0.12 eV (+2.4%) in the gap."], "doubts": ["Some of these results are doubtful; see the notes after them."], "thickness_at_the_crystal's_density_nm": 1.46, "r²SCAN+rVV10_phase": "Of the 81 bonds that its middle has as cut, it has broken 8, and it has made 3 new. As vectors they lie 0.55 Å from the crystal's. The coordination there is 6.1. So it has left its phase, as it was cut. Of the compound's crystals that we calculated, each turned and strained to fit, the nearest to its middle is non-polar orthorhombic (Pbcn), with the atoms a root-mean-square 0.32 Å off, and the next is tetragonal (P4₂/nmc), at 0.34 Å. That is no close fit.", "energies": {"about": "The film's energy over that of its crystal and the gases, for the area of its two faces, so it's their mean. The cell takes up 4 NH3 and gives off 6 H2O, as free molecules at 0 K.", "excess_energy_J_per_m2": {"r²SCAN+rVV10": 3.907, "r²SCAN": 3.596, "PBEsol": 3.318, "LDA": 3.785, "one-shot HSE06": 3.275, "HSE06": 3.279, "spread_as_percent_of_the_main_value": 16}, "the_compound's_usual_phase": "monoclinic (P2₁/c)", "the_film's_energy_over_that_phase's_crystal_and_the_gases_meV_per_cation": {"r²SCAN+rVV10": 1165.1, "r²SCAN": 1090.3, "PBEsol": 1012.4, "LDA": 1135.2, "one-shot HSE06": 1009.8, "HSE06": 1011.2}, "its_own_crystal's_part_of_that_meV_per_cation": {"r²SCAN+rVV10": 34.8, "r²SCAN": 50.0, "PBEsol": 52.3, "LDA": 40.1, "one-shot HSE06": 62.4, "HSE06": 62.7}, "coverage": "2.70 × (3 O replaced by 2 N) per nm²", "energy_of_the_change_from_the_bare_film_eV": {"for": "each (3 O replaced by 2 N)", "r²SCAN+rVV10": 4.083, "r²SCAN": 3.923, "PBEsol": 3.552, "LDA": 4.079, "one-shot HSE06": 3.459, "HSE06": 3.473, "methods_agree_on_the_sign": "yes"}}, "r²SCAN+rVV10_stress": {"about": "The film's stress beyond its crystal's, as the mean of its two faces. It's positive where a face would shrink, and x is along the cell's first axis.", "excess_stress_N_per_m": {"xx": -3.61, "yy": 6.85, "xy": -0.01}}, "r²SCAN+rVV10_polarisation": {"the_crystal's_bound_charge_by_formal_charges": "0.91 e on each face of the cell (39 μC/cm²), positive on the bottom"}, "levels_eV": {"the_top's_vacuum_over_the_bottom's": {"r²SCAN+rVV10": -0.01, "r²SCAN": -0.01, "PBEsol": -0.01, "LDA": -0.01, "HSE06": -0.01}, "about_the_edges": "Against the vacuum beside each face. The film's own edges are its last filled and first empty levels, wherever in the film they lie.", "the_film's_own_edges": {"r²SCAN+rVV10": {"top": {"ionisation_energy": 5.28, "electron_affinity": 1.46}, "bottom": {"ionisation_energy": 5.29, "electron_affinity": 1.47}, "gap": 3.82}, "one-shot HSE06": {"top": {"ionisation_energy": 5.92, "electron_affinity": 1.08}, "bottom": {"ionisation_energy": 5.93, "electron_affinity": 1.09}, "gap": 4.84}, "HSE06": {"top": {"ionisation_energy": 5.81, "electron_affinity": 1.11}, "bottom": {"ionisation_energy": 5.82, "electron_affinity": 1.12}, "gap": 4.7}}}, "r²SCAN+rVV10_structure": {"about": "Coordinations are Hoppe's effective ones, with their weighted bond lengths. An anion's charge is Bader's, with its hydrogens'. A face's anions are those down to 1.2 Å under its outer layer of cations.", "space_group_within_0.05_A": "P2_1", "its_cut_leaves_two_like_faces": false, "the_crystal": {"coordination": 6.8, "bond_A": 2.148, "bader_charge_e": 2.68, "anions": ["4 O on 3 cations at 2.12 Å, -1.33 e", "4 O on 4 cations at 2.19 Å, -1.35 e"]}, "layers_of_cations_from_the_top": {"coordination": [4.7, 6.1, 6.2, 5.9, 5.9, 6.2, 6.1, 4.7], "bond_A": [2.063, 2.159, 2.147, 2.119, 2.119, 2.148, 2.159, 2.063], "bader_charge_e": [2.47, 2.58, 2.65, 2.68, 2.68, 2.65, 2.59, 2.47]}, "spacings_between_them_A": [1.487, 1.945, 1.927, 1.931, 1.927, 1.944, 1.488], "their_changes_from_the_crystal's_percent": [-18.7, 6.3, 5.3, 5.5, 5.3, 6.2, -18.7], "each_face's_anions_and_any_foreign_ones_inside": {"top": ["4 O on 3 cations at 2.15 Å, -1.34 e"], "bottom": ["4 O on 3 cations at 2.15 Å, -1.34 e"], "inside": ["4 N on 4 cations at 2.15 Å, -1.66 e"]}, "cell_A": [[5.062, 0.0, 0.0], [0.0, 7.325, 0.0], [0.0, 0.0, 27.7]], "fractional_positions": {"O": "0.4816 0.4680 0.7475; 0.5668 0.9780 0.7383; 0.9592 0.4940 0.7343; 0.0751 0.1695 0.7051; 0.9711 0.7939 0.6757; 0.9849 0.4571 0.6257; 0.0564 0.0571 0.6057; 0.5476 0.9617 0.6036; 0.5477 0.5118 0.5829; 0.0538 0.7316 0.5580; 0.5168 0.2089 0.5343; 0.0112 0.3033 0.5331; 0.4894 0.7885 0.5145; 0.9898 0.9925 0.4854; 0.5101 0.4771 0.4669; 0.0153 0.5710 0.4657; 0.5545 0.0497 0.4419; 0.0477 0.2686 0.4169; 0.0478 0.8188 0.3965; 0.5563 0.7237 0.3943; 0.4849 0.3236 0.3743; 0.4714 0.9870 0.3242; 0.5748 0.6105 0.2951; 0.4592 0.2860 0.2656; 0.0674 0.8020 0.2617; 0.9814 0.3123 0.2525", "Zr": "0.7166 0.2436 0.7287; 0.6949 0.7088 0.7279; 0.2381 0.4597 0.6830; 0.3018 0.9823 0.6663; 0.7741 0.7211 0.6115; 0.7444 0.2487 0.5973; 0.2483 0.9960 0.5411; 0.2801 0.5202 0.5286; 0.7807 0.2613 0.4714; 0.7484 0.7855 0.4589; 0.2442 0.5318 0.4027; 0.2745 0.0594 0.3884; 0.8018 0.7979 0.3338; 0.7380 0.3204 0.3170; 0.1946 0.0713 0.2720; 0.2166 0.5363 0.2713", "N": "0.4692 0.6987 0.6702; 0.5320 0.2500 0.6645; 0.0318 0.5301 0.3356; 0.9692 0.0812 0.3297"}}, "notes_on_the_results": {"doubts": ["This film has left the phase that it was cut from, so its values are those of the lowest form that was found, and its energy for each area isn't that phase's surface energy. ", "The bare film that its change counts from is only metastable, 0.24 J/m² over one that has left the phase, in r²SCAN+rVV10."]}, "run_times": ["a crystal's r²SCAN+rVV10 relaxation in VASP, with steps from PET-MAD, 10 runs (12 to 24 atoms): 274 to 1,537 s each on 16 vCPUs (AMD EPYC, Intel Xeon).", "a search of the faces with the learned potential PET-MAD, 5 runs (46 to 48 atoms): 233 to 697 s each on 16 vCPUs (AMD EPYC, Intel Xeon).", "a film's r²SCAN+rVV10 relaxation in VASP, with steps from PET-MAD, 16 runs (46 to 48 atoms): 327 to 2,246 s each on 16 vCPUs (AMD EPYC, Intel Xeon).", "relaxations with the learned potential PET-MAD, 6 runs (46 to 48 atoms): 38 to 98 s each on 8 vCPUs (AMD EPYC, Intel Xeon).", "a film's single points in VASP, in r²SCAN+rVV10, r²SCAN, PBEsol and the LDA, with Bader's charges by critic2, 2 runs (46 to 48 atoms): 586 to 730 s each on 16 vCPUs (AMD EPYC).", "a film's one-shot HSE06 single point in VASP, after one in r²SCAN+rVV10, 2 runs (46 to 48 atoms): 731 to 880 s each on 16 vCPUs (AMD EPYC).", "a film's HSE06 single point in VASP, after one in r²SCAN+rVV10, 2 runs (46 to 48 atoms): 4,817 to 5,991 s each on 32 vCPUs (AMD EPYC, Intel Xeon).", "a crystal's single points in VASP, in r²SCAN+rVV10, r²SCAN, PBEsol and the LDA, with Bader's charges by critic2 (12 atoms): 180 s on 8 vCPUs (AMD EPYC).", "a crystal's one-shot HSE06 single point in VASP, after one in r²SCAN+rVV10, 3 runs (12 atoms): 143 to 197 s each on 8 vCPUs (AMD EPYC, Intel Xeon).", "a crystal's HSE06 single point in VASP, after one in r²SCAN+rVV10, 3 runs (12 atoms): 1,148 to 1,358 s each on 32 vCPUs (AMD EPYC).", "a crystal's single points in VASP, in r²SCAN+rVV10, r²SCAN, PBEsol and the LDA, with Bader's charges by critic2, 2 runs (12 atoms): 179 to 240 s each on 16 vCPUs (AMD EPYC).", "a crystal's r²SCAN+rVV10 relaxation in VASP, with steps from PET-MAD, 2 runs (12 atoms): 330 to 446 s each on 8 vCPUs (Intel Xeon).", "a molecule's r²SCAN+rVV10 relaxation in VASP, and its single points in the other functionals, 2 runs (3 to 4 atoms): 344 to 457 s each on 16 vCPUs (AMD EPYC, Intel Xeon)."]}